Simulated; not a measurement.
{"formula": "BaFeB", "space_group": "P4/nmm", "property": "one free layer's structure and bands, and the energy to peel it off the crystal", "method": {"name": "r²SCAN+rVV10", "program": "dft", "known_error": "Layers with moments or a Hubbard U are all but untested against measurement, and in our tests of r²SCAN+rVV10 on others its exfoliation energies lay within the wide scatter of measurements for three crystals and 35% under the one measurement for a fourth, and of gapless layers only graphene has been compared, whose work function it put 0.3 eV too low."}, "notes": ["The layer's values leave out spin–orbit coupling.", "The free layer keeps the order of spins that it has within the crystal, though the crystal as a whole is antiferromagnetic, and no other was tried.", "r²SCAN can give a metal moments that the real one lacks, so the layer's may be false, and so may the bands that it has with them.", "The layer was relaxed with about 14 Å of vacuum between its images, keeping its symmetry, and wasn't tested for distortions or unstable vibrations. Its cell is converged to about 0.3% by its stress, with any steps made between relaxations in fixed cells.", "The space group and the ground state are the bulk crystal's, as are the sizes of the errors in the later notes, though their warnings about the method hold for the layer too.", "The remaining notes are on the crystal's structure and ground state.", "r²SCAN puts the magnetic metals Cr, Fe and Co too low in energy beside many of their compounds, so one that has been made can seem unstable, most of all where that element is among its competing phases.", "r²SCAN+rVV10 can give a metal moments that are too large, or that the real one lacks, and can choose the wrong order."], "caution": "Some of these results are doubtful; see the notes after them.", "structure": {"free_layer": {"layer_group_in_its_standard_setting": "p4/nmm", "cell": {"a": 3.7, "b": 3.7, "gamma": 90.0}, "columns": ["element", "x", "y", "height_Å", "moment_within_its_sphere_μB"], "atoms": [["Ba", 0.0, 0.0, -2.701, 0.15], ["Ba", 0.5, 0.5, 2.701, 0.15], ["Fe", 0.0, 0.5, 0.0, 1.21], ["Fe", 0.5, 0.0, 0.0, 1.21], ["B", 0.5, 0.5, -0.743, -0.12], ["B", 0.0, 0.0, 0.743, -0.12]], "relaxed_in": "r²SCAN+rVV10"}, "bulk_crystal": {"origin_choice": 2, "cell": {"a": 3.719, "c": 9.584}, "sites": [["Ba", "2c", 0.25, 0.25, 0.2844], ["Fe", "2a", 0.75, 0.25, 0], ["B", "2c", 0.25, 0.25, 0.9256]], "relaxed_in": "r²SCAN+rVV10", "starting_structure": "a guess, made by putting other elements into a known structure and scaling its cell"}}, "values": {"exfoliation_energy_meV_per_Å2": 48.6, "exfoliation_energy_meV_per_atom": 112, "exfoliation_energy_without_relaxing_the_layer_meV_per_Å2": 63.5, "layer_band_gap_eV": 0.0, "layer_states_at_fermi_level_per_eV_per_atom": 0.73, "layer_work_function_eV": 2.93, "layer_magnetic_order": "ferromagnetic", "layer_net_moment_μB_per_formula_unit": 1.88, "layer_thickness_between_outermost_nuclei_Å": 5.4, "layer_strain_when_freed_percent": -0.5, "layer_spacing_in_the_crystal_Å": 9.58, "shortest_contact_between_layers_Å": 4.9}, "ground_state": {"method": "r²SCAN+rVV10", "program": "dft", "energy_above_hull_meV_per_atom": 193, "magnetic_order": "antiferromagnetic"}, "notes_on_the_results": {"notes": ["Those differ slightly, which adds to the error of any difference between the runs, and can by itself fail a check.", "The layer's energy falls unusually far as it relaxes. That may mean that its electrons have settled in another state than the crystal's, and then its values are false.", "The shortest contact between the crystal's layers is Ba–Ba, which may be partly a chemical bond, unlike those in the van der Waals crystals of our tests."]}, "run_times": {"this_property": ["r²SCAN+rVV10 single point, 2 runs (12 atoms, 900 k-points, spin-polarised): 29 s to 1.8 min each on 16 vCPUs.", "r²SCAN+rVV10 single point, 2 runs (6 atoms, 225 k-points, spin-polarised, cell with vacuum): 55 to 73 s each on 4 vCPUs (AMD EPYC).", "r²SCAN+rVV10 relaxation in a fixed cell, 3 runs (6 atoms, 225 k-points, spin-polarised, cell with vacuum): from 43 s (4 steps) to 52 s (5 steps) on 16 vCPUs (AMD EPYC), summing to 2.4 min.", "r²SCAN+rVV10 single point with band energies (6 atoms, 225 k-points, bands at 100 k-points, spin-polarised, cell with vacuum): 33 s on 16 vCPUs (AMD EPYC).", "Together these used 91 vCPU-minutes."]}}